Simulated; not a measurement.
{"formula": "Cs2IrOCl5", "space_group": "Cmcm", "property": "refractive index and optical absorption", "method": {"name": "r²SCAN+rVV10 by independent particles, moved to HSE06's gap, without excitons, local fields, phonons or spin–orbit coupling", "program": "dft", "known_error": "We have no test on magnets, and in our tests on 54 other crystals with direct gaps over 1.2 eV, it missed the refractive index measured below the gap by 3% on average."}, "notes": ["In a magnet one shift for all transitions is crude, and those within an ion's own shell, which colour many such crystals, are missing. If p, d or f levels of Ir form a band edge, spin–orbit coupling mixes them, which can brighten a weak or forbidden transition, though not one that parity forbids.", "Spin–orbit coupling, which is left out, may change the gap and this spectrum.", "The onsets share the error of HSE06's gap. In our one test on a magnet of a 4d or 5d metal HSE06's gap was about 2 eV wider than the measured one, and in 44 magnetic insulators of 3d metals it missed by 0.7 eV on average.", "The remaining notes are on the crystal's structure and ground state.", "Without a U, the gap in r²SCAN+rVV10 of a compound with moments on an open d shell can be several times too narrow.", "The magnetic orders were compared without spin–orbit coupling, which is strong on Ir, and can change which is lowest.", "r²SCAN+rVV10 can choose the wrong magnetic order, or give one to a crystal that really has none."], "caution": "Some of these results are doubtful; see the notes after them.", "structure": {"cell": {"a": 7.086, "b": 16.304, "c": 8.526}, "sites": [["Cs", "4c", 0, 0.0316, 0.25], ["Cs", "4c", 0, 0.7255, 0.25], ["Ir", "4c", 0, 0.3896, 0.25], ["O", "4c", 0, 0.4987, 0.25], ["Cl", "4c", 0, 0.2419, 0.25], ["Cl", "16h", 0.2351, 0.3832, 0.0554]], "relaxed_in": "r²SCAN+rVV10", "starting_structure": "a calculated one from the Materials Project"}, "values": {"refractive_index_at_long_wavelengths": 1.9, "electronic_permittivity": 3.59, "refractive_index_at_589_nm": 1.96, "refractive_index_at_589_nm_by_polarisation": {"along a": 1.93, "along b": 2.03, "along c": 1.94}, "birefringence_at_long_wavelengths": 0.066, "birefringence_at_589_nm": 0.099, "abbe_number": 15, "onset_of_direct_absorption_at_1_per_μm_eV": 2.94, "onset_above_band_gap_eV": 0.11, "onset_of_direct_absorption_at_10_per_μm_eV": 3.84, "direct_absorption_at_589_nm_per_μm": 0, "efficiency_of_an_ideal_solar_cell_0.5_μm_thick_by_direct_absorption_percent": 4.3}, "ground_state": {"method": "r²SCAN+rVV10", "program": "dft", "energy_above_hull_meV_per_atom": 34, "magnetic_order": "antiferromagnetic"}, "notes_on_the_results": {"notes": ["Every transition is moved up by 1.22 eV, which makes the least direct gap 2.85 eV, as in HSE06. That is also its band gap, to within 0.02 eV.", "The transition across r²SCAN+rVV10's least direct gap is forbidden or nearly so: its Kane energy 2|p|²/m is under 0.01 eV. The first transition at that point whose mean Kane energy is 1 eV or more lies 2.94 eV higher.", "The polarisations' onsets lie close together: their spread, from where one reaches 1 per μm to where all do, is 0.02 eV.", "Up to 10 eV, the mean ε₂, smoothed, has 6 peaks, of which the lowest in energy and the most prominent are 0.33 at 3.0 eV, 2.8 at 4.1 eV, 5.4 at 7.0 eV and 2.5 at 8.3 eV.", "Sunlight (AM1.5G) offers 2.8 mA/cm² above the band gap of 2.84 eV, of which a film 500 nm thick on a mirror, with no reflection at its front, absorbs 1.9. With only the radiative loss of a perfect absorber with that gap, a film's efficiency would be 4.3%.", "The order of its spins splits polarisations that the given structure makes alike, so the spread of the onsets is unsure, and the birefringence may owe something to that order.", "The remaining notes are on the crystal's structure and ground state.", "By the formula's charges, its Ir has four 5d electrons, and in an octahedron spin–orbit coupling usually leaves such an ion with no moment (J = 0). So the real crystal may well have no moments on Ir, and no order of them. In our tests K₂OsBr₆ and Ba₂YIrO₆ kept their moments even with the coupling, though both are really non-magnetic (Warzanowski et al., doi:10.1103/PhysRevB.108.125120, 2023; and Hammerath et al., arXiv:1707.06027, 2017)."]}, "run_times": {"this_property": ["HSE06 single point with band energies (36 atoms, 8 k-points, bands at 6 k-points, spin-polarised): 1.8 min on 32 vCPUs (AMD EPYC).", "r²SCAN+rVV10 single point with independent-particle optics, 2 runs (36 atoms, 72 k-points, spin-polarised): 3.2 min (1 k-point for the optics, 85 empty bands) and 71 min (195 empty bands) on 16 vCPUs (AMD EPYC).", "Together these used 21 vCPU-hours."]}}